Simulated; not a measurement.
{"formula": "Cu9Ag", "space_group": "Cmmm", "property": "relaxed structure and formation energy", "method": {"name": "r²SCAN", "program": "dft", "known_error": "On alloys and other crystals with few anions or none in our tests, it missed measured formation enthalpies by 0.05 eV per atom and volumes by 1.5% on average. Its competing phases and elements may have used any of our builds. Put on one zero, their energies agreed within 0.13 meV per atom in nine of ten, but about one magnetic run in fifty ended in another state."}, "notes": ["A learned potential took the relaxation's first steps, and DFT finished it. No distortion of lower symmetry was looked for, except any that an order of spins or orbitals brings, so the crystal may be unstable against one.", "The hull is built from a list of measured and predicted phases of these elements, in the same method. Most of those were relaxed by a learned potential and then loosely by DFT, which in a few left the potential's cell as it was.", "In our tests the cohesive energies of 22 transition metals missed by 0.4 eV per atom on average, and a compound carries its elements' errors in proportion.", "The states at the Fermi level are averaged over about 0.1 eV.", "A label such as Cu1 counts that element's sites, in the structure's order.", "The formation energy is relative to fcc Cu and fcc Ag."], "values": {"formation_energy_eV_per_atom": 0.045, "energy_above_hull_meV_per_atom": 45, "cohesive_energy_eV_per_atom": 3.75, "band_gap_eV": 0.0, "states_at_fermi_level_per_eV_per_atom": 0.28, "unenhanced_sommerfeld_coefficient_mJ_per_K2_per_mol_of_atoms": 0.65, "density_g_per_cm3": 9.38, "volume_Å3_per_atom": 12.04, "magnetic_order": "none", "dimensions_of_bonding": 3, "is_polar": false, "nearest_neighbours_Å": {"Cu–Cu": 2.51, "Cu–Ag": 2.58}, "neighbours": {"Cu1": "4 Ag at 2.58 Å and 8 Cu (4 at 2.64 and 4 at 2.66 Å) [cuboctahedron]", "Cu2": "12 Cu (4 at 2.51, 4 at 2.52 and 4 at 2.58 Å) [cuboctahedron]", "Cu3": "10 Cu at 2.51 to 2.66 Å and 2 Ag at 2.65 Å [cuboctahedron]", "Cu4": "10 Cu at 2.51 to 2.64 Å and 2 Ag at 2.66 Å [cuboctahedron]", "Cu5": "12 Cu at 2.51 to 2.58 Å [cuboctahedron]", "Ag": "12 Cu (4 at 2.58, 4 at 2.65 and 4 at 2.66 Å) [cuboctahedron]"}, "shortest_distances_of_other_pairs_Å": {"Ag–Ag": 3.63}, "lowest_mixture_of_other_formulas": [{"formula": "Cu", "share_of_atoms": 0.9}, {"formula": "Ag", "share_of_atoms": 0.1}], "energy_above_that_mixture_meV_per_atom": 45}, "structure": {"cell": {"a": 3.663, "b": 18.127, "c": 3.625}, "sites": [["Cu", "2a", 0, 0, 0], ["Cu", "4i", 0, 0.2021, 0], ["Cu", "4i", 0, 0.3937, 0], ["Cu", "4j", 0, 0.1061, 0.5], ["Cu", "4j", 0, 0.298, 0.5], ["Ag", "2c", 0.5, 0, 0.5]], "relaxed_in": "r²SCAN", "before_relaxation": {"source": "a calculated one from the Open Quantum Materials Database", "space_group": "Cmmm", "cell": {"a": 3.688, "b": 18.249, "c": 3.687}, "sites": [["Cu", "2a", 0, 0, 0], ["Cu", "4i", 0, 0.2021, 0], ["Cu", "4i", 0, 0.3938, 0], ["Cu", "4j", 0, 0.1062, 0.5], ["Cu", "4j", 0, 0.2981, 0.5], ["Ag", "2c", 0.5, 0, 0.5]]}}, "notes_on_the_results": {"notes": ["Another structure of this formula, one from OQMD in space group Pmmm, lies 2 meV per atom below the crystal, which counts as a tie, and has nearly the same volume.", "No lower state came from starting with parallel spins."]}, "run_times": {"relaxation_and_ground_state": ["The learned potential PET-MAD, first guess at the structure, which DFT may not use (10 atoms): 16 s on 4 vCPUs (AMD EPYC).", "r²SCAN single point, 5 runs (10 atoms): from 10 s (80 k-points, spin-polarised) to 43 s (320 k-points, spin-polarised, light settings) on 4 vCPUs (Intel Xeon), summing to 2.0 min.", "r²SCAN relaxation, 2 runs (10 atoms): 11 s (360 k-points, 8 steps) and 22 s (720 k-points, 6 steps) on 16 vCPUs (Intel Xeon).", "r²SCAN single point with band energies (10 atoms, 432 k-points, bands at 321 k-points): 21 s on 16 vCPUs (Intel Xeon).", "Together these used 24 vCPU-minutes."]}}